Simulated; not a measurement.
{"formula": "Hf3Au5", "space_group": "P4/mmm", "property": "magnetic ground state among collinear orders", "method": {"name": "r²SCAN", "program": "dft", "known_error": "On metals with no moment on V to Ni or in an f shell in our tests, it told rightly whether a magnet has a net moment or is an antiferromagnet in 4 of 7, gave moments to 7 of 18 that have no magnetic order, and made weak magnets' moments several times too large. Its competing phases and elements may have used any of our builds. Put on one zero, their energies agreed within 0.13 meV per atom in nine of ten, but about one magnetic run in fifty ended in another state."}, "notes": ["The moments are spins alone, and a site's is that within a sphere whose radius is about 0.4 of its atom's shortest bond.", "A label such as Hf2 counts that element's sites, in the structure's order.", "The values with spin–orbit coupling rest on a further run, with no atom moved and the spins started along c. All the others leave it out."], "caution": "Some of these results are doubtful; see the notes after them.", "structure": {"cell": {"a": 3.524, "c": 12.004}, "sites": [["Hf", "1a", 0, 0, 0], ["Hf", "2h", 0.5, 0.5, 0.3647], ["Au", "1b", 0, 0, 0.5], ["Au", "2g", 0, 0, 0.2451], ["Au", "2h", 0.5, 0.5, 0.121]], "relaxed_in": "r²SCAN", "starting_structure": "a calculated one from the Alexandria database"}, "values": {"magnetic_order": "ferromagnetic", "kind_of_order_is_decided_in_this_method": false, "net_moment_μB_per_formula_unit": 0.32, "magnetisation_T": 0.025, "site_moments_μB": {"Hf2": 0.09}, "spin_polarisation_at_fermi_level_percent": -10, "with_spin_orbit": {"net_spin_moment_μB_per_formula_unit": 0.0}, "without_it_on_the_same_k_points": {"net_spin_moment_μB_per_formula_unit": 0.41}, "list_of_orders": [{"order": "parallel spins", "energy_meV_per_magnetic_atom": -1.8}, {"order": "no moments", "energy_meV_per_magnetic_atom": 0}]}, "ground_state": {"method": "r²SCAN", "program": "dft", "energy_above_hull_meV_per_atom": 35}, "notes_on_the_results": {"notes": ["By their coarse meshes of k-points, the list's energies can be several meV off.", "The polarisation is averaged over about 0.1 eV, and is negative since it favours the minority spin.", "The magnetic order is undecided, since the lowest states are too close to rank with confidence. One of them has no moments, and the values are for another. DFT often gives a metal weak moments that the real one lacks, so this one's may not be real.", "This is the lowest state found from eight collinear starts. The list's distances and energies, per magnetic atom, are from rougher runs with fewer k-points, on the structure relaxed from parallel spins. With the full k-points, and relaxed only where that promised a gain, the best other state lies 0.8 meV per magnetic atom higher. The atoms that count as magnetic here are 2/3 of the Hf.", "Its states at the Fermi level have no value with spin–orbit coupling, since the ground state and the further runs with it and without it don't all have the same net moment, which may or may not be the coupling's doing.", "The moments vanish in a run with spin–orbit coupling, so the magnetic order that is given may exist only without it."]}}